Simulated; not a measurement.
{"step": "Co(Me-amd)* + O* → Co* + CH3NC(CH3)(O)NCH3*", "abbreviations": {"Me-amd": "N,N'-dimethylacetamidinate, C4H9N2"}, "face": "Co(0001)", "about": "Part of a network of reactions for the thermal atomic layer deposition of Co on itself. The slab was cut from the crystal at rev-vdW-DF2's lattice (a = 2.478, c = 4.003 Å), and is 6.0 Å thick, with its lowest 50% of atoms held. It's a magnet in rev-vdW-DF2, with up to 1.7 μB on an atom, and the learned potentials that proposed its structures take no spin. In rev-vdW-DF2's tests of this slab with Cl, CO and an adatom, a finer k-mesh than the energies' moved an energy of adsorption by up to 0.02 eV (1.2%), a wider cell (where the site was the same) by 0.01 eV (0.7%), and more held layers by 0.02 eV (0.9%), where the percentages are of those energies' mean size. r²SCAN+rVV10 makes the clean slab a stronger magnet than rev-vdW-DF2 does (1.80 μB an atom against 1.67), and can stand apart on it: counted from CH₄ and H₂, it puts a C atom 0.67 eV higher, against at most 0.13 on the pure metals without spin.", "method": "Plane-wave PAW DFT in our DFT code. rev-vdW-DF2 made the structures and vibrations, from starts that learned potentials proposed, and r²SCAN+rVV10, optB88-vdW and RPBE are single points on those structures. optB88-vdW is close kin to rev-vdW-DF2, so their agreement shows little, and RPBE has no dispersion, so it binds large fragments too weakly. A star marks what is adsorbed. Each fragment is alone in its cell on a clean face, where a film that grows is crowded and rough. Energies are electronic, with no zero-point energy unless they say so. The slab is Co64, with its lowest 32 atoms held, in a cell of 0.85 nm² by 22.5 Å, with a dipole correction. Its k-mesh is 2×2 shifted for structures and 3×3 shifted for energies, which are extrapolated from a Gaussian smearing of 0.2 eV. Each energy had a search for lower electronic states. rev-vdW-DF2's also tested for a magnet, and the other methods have spin only where it found one. Wavenumbers are with the slab held still, so by the reduced mass the stretch of a bond to one of its atoms is too low, by up to about half where that atom is much the lighter. Reactants and products are each at their lowest found, and apart, from runs that aren't among those timed here. Atoms count as bonded within 1.22 times the sum of their covalent radii plus 0.1 Å, and hollows of different stacking aren't told apart.", "search": "The learned potential PET-MAD began 64 scans, and refined the lowest. Another learned potential climbed from 32 copies of the lowest tops. DFT tried 5 of the lowest paths, and a lower one may exist. Moves between sites and conformers are taken to be faster than the step. One calculator jumped between all these structures, which is the likely cause of any warning on its trajectory's energy.", "known_errors": ["Against 15 barriers of small molecules on Ru, Rh, Ir and NiAl, derived from measurements (three are those of functionals that match molecular beams, one of them RPBE), the mean absolute error was 0.41 eV (46% of the mean size) in rev-vdW-DF2, 0.50 (55%) in r²SCAN+rVV10, 0.35 (39%) in optB88-vdW and 0.16 (18%) in RPBE. On average rev-vdW-DF2 put the 7 from the gas 0.56 eV (77%) too low, the 5 splittings on the surface 0.29 eV (31%) too low and the 3 recombinations 0.28 eV (22%) too high. In rev-vdW-DF2, 29 differences between them of over 0.2 eV (0.87 on average) were 58% off, and 86% had the right sign. So rev-vdW-DF2 missed our pass mark (0.2 eV and 25%, with differences under 50% off and 85% right in sign). RPBE met it. Trends between faces are barely tested. No measured case had a halogen, a precursor or a large ligand, or was on Mo or a silicide.", "In all 26 whole reactions that were checked against tabulated enthalpies (of metal halides, carbonyls and RuO₄), all four methods put the way from the gaseous precursor to the film too far uphill, by a mean 1.6 to 1.9 eV a molecule (47% to 57% of the mean size). Their spread doesn't show this error, and how it's shared among the steps is unknown.", "A random 162 steps were searched again on PET-MAD alone, about three times as hard and from another seed. In rev-vdW-DF2 its top was over 0.1 eV lower (about 14% of a typical barrier) in 24, and that much higher in 11. Only 10 of the lower ones were converged saddles that lead to the products, and those were at most 0.5 eV lower.", "As a test of the program alone, VASP made r²SCAN+rVV10 single points on the same structures for 1099 steps of smaller fragments without spin. Its barriers differed from our DFT code's by a mean 0.004 eV (0.6% of their mean size), and by at most 0.03."], "outcome": "The top is a saddle that was converged on DFT's forces, with a negative curvature along its mode. DFT relaxations from its two sides gave the structures before and after it. Those could stop at 0.05 eV/Å, so either may be a shelf and no true minimum.", "top_above_the_reactants_eV": {"rev-vdW-DF2": 1.71, "r²SCAN+rVV10": 1.47, "optB88-vdW": 1.76, "RPBE": 2.01, "range": "0.54 eV, 31% of their mean size (0.29 eV without RPBE)"}, "reaction_energy_eV": {"rev-vdW-DF2": 1.29, "r²SCAN+rVV10": 1.38, "optB88-vdW": 1.36, "RPBE": 1.48, "range": "0.19 eV, 14% of their mean size (0.09 eV without RPBE)", "signs": "agree"}, "rates": {"about": "By transition-state theory, at kT/h over the highest in free energy of the top and the two sides, with no tunnelling, diffusion or count of equivalent paths. Where two fragments meet, a constant is per site, and is to be multiplied by both coverages. The adsorbate's atoms vibrate harmonically on a rigid slab, with imaginary modes and those under 50 cm⁻¹ raised to that, which understates the entropy of what is loosely bound.", "°C": [200, 300, 400], "forward": {"rev-vdW-DF2_zero_point_change_to_the_top_eV": -0.06, "rev-vdW-DF2_prefactor_over_the_top_at_300_°C_per_s": "2.3e+12", "log10_rate_constant_per_s": {"rev-vdW-DF2": [-5.3, -2.2, 0.0], "r²SCAN+rVV10": [-2.8, -0.1, 1.8], "optB88-vdW": [-5.7, -2.6, -0.3], "RPBE": [-8.4, -4.8, -2.2], "range": [5.6, 4.7, 4.0], "range_without_RPBE": [2.9, 2.5, 2.1]}}, "backward": {"rev-vdW-DF2_zero_point_change_to_the_top_eV": -0.04, "rev-vdW-DF2_prefactor_over_the_top_at_300_°C_per_s": "1.7e+13", "log10_rate_constant_per_s": {"rev-vdW-DF2": [9.1, 9.9, 10.4], "r²SCAN+rVV10": [12.7, 12.8, 12.9], "optB88-vdW": [9.4, 10.1, 10.6], "RPBE": [8.0, 8.9, 9.6], "range": [4.7, 3.9, 3.3], "range_without_RPBE": [3.6, 2.9, 2.5]}}}, "in_rev-vdW-DF2": {"apart": {"Co(Me-amd)*": "Co to 3 Co; N to 1 Co (×2)", "O*": "O to 3 Co", "Co*": "Co to 3 Co", "CH3NC(CH3)(O)NCH3*": "N to 2 Co (×2); O to 1 Co"}, "along_the_path": {"before": {"eV_against_the_top_on_the_structures_mesh": -1.61, "parting_Co1–N6_Å": 2.02, "forming_C7–O17_Å": 3.37, "bonded": "Co to 4 Co; N to 1 Co (×2); O to 3 Co"}, "top": {"eV_against_the_top_on_the_structures_mesh": 0.0, "parting_Co1–N6_Å": 3.72, "forming_C7–O17_Å": 1.66, "bonded": "Co to 3 Co; N to 2 Co (×2); O to 3 Co"}, "after": {"eV_against_the_top_on_the_structures_mesh": -0.01, "parting_Co1–N6_Å": 3.73, "forming_C7–O17_Å": 1.53, "bonded": "Co to 3 Co; N to 2 Co (×2); O to 3 Co"}}, "at_the_top": {"bonds_to_the_slab_Å": {"Co1–Co(s)": [2.22, 2.24, 2.26], "N6–Co(s)": [1.95, 2.08], "N12–Co(s)": [2.04, 2.15], "O17–Co(s)": [1.93, 2.0, 2.07]}, "own_bonds_Å": {"C2–N6": 1.47, "N6–C7": 1.45, "C7–C8": 1.51, "C7–N12": 1.42, "N12–C13": 1.47, "C7–O17": 1.66}, "bader_charge_e": -1.36, "bader_charges_e": {"Co1": 0.03, "C2": 0.32, "N6": -1.01, "C7": 0.89, "C8": 0.04, "N12": -1.03, "C13": 0.3, "O17": -0.96}, "work_function_eV": {"clean": 5.21, "with_it": 3.73}, "d_band_centre_of_the_bonded_atoms_when_clean_eV": -1.39, "moment_of_the_cell_μB": {"clean": 106.89, "with_it": 108.96}, "largest_move_of_a_slab_atom_Å": 0.29, "wavenumbers_cm-1": "307i 100 105 110 122 126 143 203 216 229 237 266 278 283 293 355 398 414 428 497 580 593 758 850 1002 1007 1068 1070 1085 1091 1121 1169 1226 1350 1385 1388 1400 1408 1416 1429 1439 1452 2852 2863 2917 2919 2936 2951 2957 3038 3059", "structure_Å": "Co1 0.00 0.00 1.68; C2 -3.38 0.25 2.72; H3 -4.31 0.13 3.30; H4 -2.53 0.41 3.41; H5 -3.19 -0.70 2.19; N6 -3.47 1.33 1.73; C7 -3.69 2.66 2.28; C8 -4.14 2.74 3.72; H9 -3.32 2.52 4.41; H10 -4.52 3.75 3.93; H11 -4.96 2.03 3.89; N12 -2.75 3.61 1.82; C13 -2.59 4.80 2.68; H14 -1.90 5.50 2.19; H15 -3.54 5.33 2.86; H16 -2.14 4.53 3.65; O17 -5.09 2.99 1.45; Co(s) 1.26 -0.71 -0.01; Co(s) -0.04 1.51 0.01; Co(s) -1.31 -0.74 -0.01; Co(s) -4.96 1.37 0.27; Co(s) -2.50 1.35 0.04; Co(s) -1.36 3.55 0.18; Co(s) -3.75 3.74 0.05; Co(s) -6.26 3.63 0.06"}}, "run_times": ["a search for a fragment's poses with the learned potential PET-MAD (80 atoms): 812 s on 16 vCPUs (Intel Xeon).", "a search for a step's saddles with the learned potential PET-MAD (81 atoms): 4,841 s on 16 vCPUs (AMD EPYC).", "rev-vdW-DF2 search for a saddle and its ends in our DFT code, with the learned potential PET-MAD choosing the steps, 2 runs (81 atoms): 681 to 11,016 s each on 16 vCPUs (AMD EPYC, Intel Xeon).", "rev-vdW-DF2 relaxation of a slab in our DFT code (64 atoms): 82 s on 16 vCPUs (Intel Xeon).", "rev-vdW-DF2 single point on a slab in our DFT code, with a search for lower electronic states, 3 runs (64 to 81 atoms): 138 to 337 s each on 16 vCPUs (Intel Xeon).", "r²SCAN+rVV10 single point on a slab in our DFT code, with a search for lower electronic states, 2 runs (64 to 81 atoms): 241 to 430 s each on 16 vCPUs (AMD EPYC).", "optB88-vdW single point on a slab in our DFT code, with a search for lower electronic states, 2 runs (64 to 81 atoms): 277 to 344 s each on 16 vCPUs (AMD EPYC, Intel Xeon).", "RPBE single point on a slab in our DFT code, with a search for lower electronic states, 2 runs (64 to 81 atoms): 124 to 137 s each on 16 vCPUs (AMD EPYC).", "searches for saddles and their ends with a learned potential, and not DFT (81 atoms): 27 s on one shared H100.", "rev-vdW-DF2 force constants of an adsorbate by finite differences in our DFT code, 3 runs (81 atoms): 838 to 2,549 s each on 16 vCPUs (AMD EPYC, Intel Xeon)."]}